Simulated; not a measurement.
{"formula": "C18H32CuN2O16", "space_group": "P-1", "property": "band gap", "method": {"name": "HSE06, without phonons or spin–orbit coupling", "program": "dft", "known_error": "In our tests on nine magnetic oxides of copper, HSE06's gap was always wider than the measured one, by 1.4 eV on average."}, "notes": ["The least direct gap is taken within one spin.", "Excitations within a partly filled d shell can absorb light far below this gap.", "Coordinates of k are in the reciprocal axes of the conventional cell.", "The remaining notes are on the crystal's structure and ground state.", "r²SCAN binds monovalent Cu in oxides too weakly against divalent Cu and the metal, by about 0.1 eV for each Cu atom in our test against measurement. So it makes Cu₂O unstable against CuO and Cu, though the real one is stable.", "r²SCAN+rVV10 can choose the wrong magnetic order, or give one to a crystal that really has none."], "caution": "The crystal's structure or ground state is in some doubt; see the notes after the results.", "values": {"band_gap_eV": 4.43, "gap_type": "between opposite spins", "valence_top_at": "zone-boundary point k = (0.5, −0.5, 0)", "conduction_bottom_at": "Γ", "least_direct_gap_eV": 4.48, "least_direct_gap_at": "Γ", "sizes_of_the_largest_moments_within_atomic_spheres_μB": {"Cu": 0.79}}, "structure": {"cell": {"a": 6.489, "b": 9.081, "c": 10.789, "alpha": 111.63, "beta": 98.95, "gamma": 94.76}, "sites": [["N", "2i", 0.2695, 0.3221, 0.613], ["H", "2i", 0.0121, 0.2407, 0.881], ["H", "2i", 0.0255, 0.0253, 0.3724], ["H", "2i", 0.1494, 0.2873, 0.0266], ["H", "2i", 0.1888, 0.5962, 0.2052], ["H", "2i", 0.2359, 0.6107, 0.8824], ["H", "2i", 0.2328, 0.596, 0.4236], ["H", "2i", 0.2475, 0.0257, 0.4926], ["H", "2i", 0.2976, 0.2467, 0.667], ["H", "2i", 0.3274, 0.8849, 0.9466], ["H", "2i", 0.2757, 0.0314, 0.3332], ["H", "2i", 0.3155, 0.1714, 0.8318], ["H", "2i", 0.3224, 0.4258, 0.8651], ["H", "2i", 0.3269, 0.7504, 0.2122], ["H", "2i", 0.3715, 0.0329, 0.7065], ["H", "2i", 0.38, 0.0135, 0.0988], ["H", "2i", 0.5034, 0.5959, 0.8844], ["Cu", "1a", 0, 0, 0], ["C", "2i", 0.1368, 0.2894, 0.2514], ["C", "2i", 0.192, 0.0732, 0.4165], ["C", "2i", 0.1991, 0.3513, 0.404], ["C", "2i", 0.2188, 0.251, 0.4758], ["C", "2i", 0.242, 0.5159, 0.4774], ["C", "2i", 0.2963, 0.584, 0.6186], ["C", "2i", 0.3046, 0.4816, 0.6885], ["C", "2i", 0.3445, 0.5299, 0.8388], ["C", "2i", 0.3536, 0.7639, 0.6871], ["O", "2i", 0.0588, 0.1426, 0.1923], ["O", "2i", 0.135, 0.2143, 0.9308], ["O", "2i", 0.1631, 0.3864, 0.1955], ["O", "2i", 0.1853, 0.7062, 0.2137], ["O", "2i", 0.2709, 0.9266, 0.0305], ["O", "2i", 0.3155, 0.8415, 0.6139], ["O", "2i", 0.3954, 0.1516, 0.7577], ["O", "2i", 0.444, 0.8216, 0.8113]], "relaxed_in": "r²SCAN+rVV10", "starting_structure": "a measured one from the Crystallography Open Database"}, "ground_state": {"method": "r²SCAN+rVV10", "program": "dft", "energy_above_hull_meV_per_atom": 119, "band_gap_eV": 1.76, "magnetic_order": "ferromagnetic", "kind_of_order_is_decided_in_this_method": false}, "notes_on_the_results": {"notes": ["The valence top is in the majority spin, and the conduction bottom in the other.", "The remaining notes are on the crystal's structure and ground state.", "Its volume ends 7% smaller than in the measured structure from which it began. The calculation leaves out thermal and zero-point expansion.", "The magnetic order is undecided, since the lowest states are too close to rank with confidence."]}, "run_times": {"this_property": ["HSE06 single point with band energies (69 atoms, 18 k-points, bands at 8 k-points, spin-polarised): 90 s on 32 vCPUs (Intel Xeon)."]}}